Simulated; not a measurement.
{"formula": "LiCaP", "space_group": "Pnma", "property": "effective masses", "method": {"name": "r²SCAN without spin–orbit coupling or phonons, as the bare bands' conductivity masses, averaged over each edge's carriers at 300 K", "program": "The DFT code and BoltzTraP2 26.3.1", "known_error": "In our tests against HSE06 with spin–orbit coupling, r²SCAN's mean masses were 8% off for the electrons of 12 semiconductors and 13% off for the holes of nine, which were mostly too light."}, "notes": ["A carrier's mass is the harmonic mean over directions.", "The distance to the next band is the least at one k-point, among the states within 0.1 eV of the edge.", "The remaining notes are on the crystal's structure and ground state.", "The gap in r²SCAN is typically 20 to 30% too narrow, by our tests."], "caution": "The crystal's structure or ground state is in some doubt; see the notes after the results.", "structure": {"cell": {"a": 7.057, "b": 4.191, "c": 7.711}, "sites": [["Li", "4c", 0.1465, 0.25, 0.0677], ["Ca", "4c", 0.0151, 0.25, 0.6967], ["P", "4c", 0.2688, 0.25, 0.3971]], "relaxed_in": "r²SCAN", "starting_structure": "a calculated one from the Materials Project"}, "values": {"electron_mass_mₑ": 0.6, "electron_masses_by_direction_mₑ": {"along b": 0.3, "along c": 1.1, "along a": 1.4}, "electron_density_of_states_mass_mₑ": 1.0, "effective_density_of_conduction_states_at_300_K_per_cm3": 2.7e+19, "conduction_bottom_at": "Γ", "distance_to_the_next_conduction_band_eV": 0.0, "hole_mass_mₑ": 0.52, "hole_masses_by_direction_mₑ": {"along a": 0.3, "along c": 0.76, "along b": 0.84}, "hole_density_of_states_mass_mₑ": 0.59, "effective_density_of_valence_states_at_300_K_per_cm3": 1.1e+19, "valence_top_at": "Γ", "distance_to_the_next_valence_band_eV": 0.02}, "ground_state": {"method": "r²SCAN", "program": "dft", "energy_above_hull_meV_per_atom": 0, "magnetic_order": "none"}, "notes_on_the_results": {"notes": ["The remaining notes are on the crystal's structure and ground state.", "Only estimates put some other structures of this formula higher, so one may still be lower. They rest partly on a stored DFT result in the DFT code's r²SCAN+rVV10, shifted by a fit to the scale of the DFT code's r²SCAN, and partly on a structure that a learned potential relaxed, and DFT didn't."]}, "run_times": {"this_property": ["r²SCAN single point with band energies (12 atoms, 54 k-points, bands at 52 k-points): 8 s on 4 vCPUs (AMD EPYC).", "r²SCAN single point with band energies, 5 runs (12 atoms, 54 k-points): from 6 s (bands at 320 k-points) to 19 s (bands at 236 k-points) on 16 vCPUs, summing to 51 s.", "BoltzTraP2, band interpolation and Boltzmann transport (12 atoms, 5 bands, 762 irreducible k-points): 16 s on 4 vCPUs (AMD EPYC).", "Together these used 15 vCPU-minutes."]}}